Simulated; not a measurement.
{"formula": "CuFe5(PO4)6", "space_group": "R3", "property": "refractive index and optical absorption", "method": {"name": "r²SCAN+U by independent particles, moved to HSE06's gap, without excitons, local fields, phonons or spin–orbit coupling", "program": "dft", "known_error": "We have no test on magnets, and in our tests on 54 other crystals with direct gaps over 1.2 eV, it missed the refractive index measured below the gap by 3% on average."}, "notes": ["In a magnet one shift for all transitions is crude, and those within an ion's own shell, which colour many such crystals, are missing.", "The onsets share the error of HSE06's gap. In our tests on 44 magnetic insulators of 3d metals, HSE06 missed the measured gap, mostly an edge of absorption, by 0.7 eV on average, and was usually too wide.", "Coordinates of k are in the reciprocal axes of the conventional cell.", "The remaining notes are on the crystal's structure and ground state.", "r²SCAN binds monovalent Cu in oxides too weakly against divalent Cu and the metal, by about 0.1 eV for each Cu atom in our test against measurement. So it makes Cu₂O unstable against CuO and Cu, though the real one is stable.", "r²SCAN+U can choose the wrong magnetic order, or give one to a crystal that really has none."], "caution": "The crystal's structure or ground state is in some doubt; see the notes after the results.", "values": {"refractive_index_at_long_wavelengths": 1.99, "electronic_permittivity": 3.97, "refractive_index_at_589_nm": 2.54, "refractive_index_at_589_nm_by_polarisation": {"across c": 2.5, "along c": 2.61}, "birefringence_at_long_wavelengths": 0.022, "birefringence_at_589_nm": 0.114, "abbe_number": null, "onset_of_direct_absorption_at_1_per_μm_eV": 2.14, "onset_above_band_gap_eV": 0.02, "onset_of_direct_absorption_at_10_per_μm_eV": 2.19, "direct_absorption_at_589_nm_per_μm": 0, "efficiency_of_an_ideal_solar_cell_0.5_μm_thick_by_direct_absorption_percent": 19.6}, "structure": {"cell": {"a": 8.55, "c": 20.086}, "sites": [["Cu", "3a", 0, 0, 0.0022], ["Fe", "3a", 0, 0, 0.1465], ["Fe", "3a", 0, 0, 0.2923], ["Fe", "3a", 0, 0, 0.4999], ["Fe", "3a", 0, 0, 0.6463], ["Fe", "3a", 0, 0, 0.7932], ["P", "9b", -0.0008, 0.7006, 0.3956], ["P", "9b", 0.038, 0.3702, 0.5645], ["O", "9b", 0.0056, 0.1748, 0.5747], ["O", "9b", 0.0046, 0.2038, 0.9614], ["O", "9b", 0.0119, 0.8355, 0.0742], ["O", "9b", 0.0092, 0.8051, 0.4578], ["O", "9b", 0.1389, 0.6776, 0.0002], ["O", "9b", 0.1453, 0.4613, 0.5027], ["O", "9b", 0.1651, 0.6745, 0.385], ["O", "9b", 0.1683, 0.4855, 0.885]], "relaxed_in": "r²SCAN+U (U = 2.5 eV on Fe)", "starting_structure": "a calculated one from the Alexandria database"}, "ground_state": {"method": "r²SCAN+U", "program": "dft", "energy_above_hull_meV_per_atom": 58, "magnetic_order": "ferrimagnetic"}, "notes_on_the_results": {"notes": ["Every transition is moved up by 1.05 eV, which makes the least direct gap 2.14 eV, as in HSE06. The band gap in HSE06 is 2.12 eV, and without phonons nothing is absorbed between the two.", "The transition across r²SCAN+U's least direct gap, at the zone-boundary point k = (0.5, 0, 0.5), is weak: its Kane energy 2|p|²/m is 0.21 eV, as a mean over polarisations (0.18 across c and 0.29 along c). That is summed over the 2 transitions within about 0.03 eV of the lowest. No transition at that point up to 3.0 eV higher has a mean Kane energy of 1 eV. But absorption is strong just above that gap, so the transition across the least direct gap doesn't describe the edge.", "Up to 9 eV, the mean ε₂, smoothed by 0.1 eV, has 6 peaks, of which the lowest in energy and the most prominent are 2.8 at 2.3 eV, 2.2 at 3.9 eV, 2.7 at 4.4 eV and 2.7 at 5.5 eV.", "The mean index doesn't rise from 656 nm to 486, where it is 2.24 and 2.02, so it has no Abbe number.", "Sunlight (AM1.5G) offers 12.2 mA/cm² above the band gap of 2.12 eV, of which a film 500 nm thick on a mirror, with no reflection at its front, absorbs 11.7. With only the radiative loss of a perfect absorber with that gap, a film's efficiency would be 19.6%.", "The remaining notes are on the crystal's structure and ground state.", "The crystal has moments on Cu, which has no U, and in our tests on such compounds the gap in r²SCAN+U was typically a third of HSE06's."]}, "run_times": {"this_property": ["HSE06 single point with band energies (36 atoms, 16 k-points, bands at 4 k-points, spin-polarised): 2.2 min on 16 vCPUs (AMD EPYC).", "r²SCAN+U single point with independent-particle optics (36 atoms, 98 k-points, 260 bands, k·p interpolation between the k-points, spin-polarised): 2.6 min on 16 vCPUs (AMD EPYC).", "r²SCAN+U single point with independent-particle optics (36 atoms, 98 k-points, 1 k-point for the optics, 70 empty bands, spin-polarised): 96 s on 16 vCPUs (AMD EPYC).", "Together these used 1.7 vCPU-hours."]}}